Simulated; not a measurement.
{"formula": "Ba4LaTa3O12", "space_group": "Im-3m", "property": "orbital make-up of the electronic states", "method": {"name": "r²SCAN, with Löwdin's projections of the states", "program": "our DFT code", "known_error": "In our tests on 61 crystals, our DFT code and VASP agreed within 0.05 eV on a centre and 1 point on a share nine times in ten, but another choice of orbitals often changes a share by 10 to 60% of itself, and typically moves a centre by 0.1 eV, or by 0.3 for an early metal's d and 0.7 for a metal's p."}, "notes": ["Our DFT code projects the states on free atoms' orbitals, made orthogonal by Löwdin's method, and our own script averages over energy, so counts and shares are approximate.", "A shell's centre is the mean energy of the middle 80% of its filled states, over all its element's atoms, and its marks are the means around their 10% and 90% points. Its count includes its share of the bonds, so a formally empty shell has one too.", "What a shell has below the lowest energy that is counted, as in the 2s bands of N, O and F, is left out, so its count can be short.", "Energies are from the Fermi level, and states are counted down to −12 eV, or −17 for Ba 5p. A shell may have gaps between its marks, so its centre is a mean and needn't be a level. Weight in a distant band can pull a mark far out, and the centre too.", "Densities of states are of both spins, and are converged to about 5%, except beside narrow peaks and in dips. Those at the Fermi level are averaged over about 0.1 eV, so beside a steep edge they take in its tail.", "The rest of the states lies in shells that aren't named, such as most elements' outer s, or in no orbital, as between the atoms. Most metals' empty p shells aren't projected on, so their neighbours' counts and shares take in part of that weight.", "The empty d shell of Ba is projected on for the shares, and not for the counts.", "The d shells of Ba and La are wide enough to take in part of the neighbours' states, so their weight in the filled states and at the Fermi level can be too high.", "The f shell of La is empty in the free atom, so its count is mixed in from other states, and its weight in the filled states and at the Fermi level depends much on the projection.", "These states are calculated without spin–orbit coupling, which would split Ba 5p and Ta 5d."], "structure": {"cell": {"a": 8.447}, "sites": [["Ba", "8c", 0.25, 0.25, 0.25], ["La", "2a", 0, 0, 0], ["Ta", "6b", 0, 0.5, 0.5], ["O", "12d", 0.25, 0, 0.5], ["O", "12e", 0.2712, 0, 0]], "relaxed_in": "r²SCAN", "starting_structure": "a calculated one from the Alexandria database"}, "values": {"filled_shells": {"Ba 5p": {"electrons_per_atom": 5.9, "centre_eV": -14.84, "lower_mark_eV": -15.1, "upper_mark_eV": -14.2}, "La 5d": {"electrons_per_atom": 1.4, "centre_eV": -5.93, "lower_mark_eV": -7.9, "upper_mark_eV": -0.8}, "La 4f": {"electrons_per_atom": 0.3, "centre_eV": -5.36, "lower_mark_eV": -7.0, "upper_mark_eV": -3.9}, "Ta 5d": {"electrons_per_atom": 2.6, "centre_eV": -6.21, "lower_mark_eV": -8.1, "upper_mark_eV": -0.2}, "O 2p": {"electrons_per_atom": 5.0, "centre_eV": -5.92, "lower_mark_eV": -7.7, "upper_mark_eV": -4.5}}, "states_at_the_fermi_level_per_eV_per_atom": 0.28, "mean_states_per_eV_per_atom_in_ranges_from_the_fermi_level": {"−1.5 to 0 eV": 0.067, "−0.3 to 0 eV": 0.24, "0 to 0.3 eV": 0.39, "0 to 1.5 eV": 0.4}, "shares_at_the_fermi_level_percent": {"Ta 5d": 73, "O 2p": 11, "Ba 5d": 7, "La 5d": 7, "La 4f": 1, "the rest": 2}, "states_at_the_fermi_level_per_eV_per_atom_of_its_element": {"Ba 5d": 0.096, "La 5d": 0.37, "La 4f": 0.045, "Ta 5d": 1.38, "O 2p": 0.051}}, "ground_state": {"method": "r²SCAN", "program": "our DFT code", "energy_above_hull_meV_per_atom": 100, "magnetic_order": "none"}, "notes_on_the_results": {"notes": ["Within 1.5 eV of the Fermi level the density of states, per eV and atom and averaged over about 0.1 eV, is highest (0.86) at the upper end of that range. Unaveraged, it is under 0.002, as in a gap or a very light band, from about −3.98 to −0.63 eV.", "The remaining notes are on the crystal's structure and ground state.", "The ground state's Fermi level lies about 0.6 eV above a gap of about 3.4 eV, with 2 electrons between them for every 20 atoms."]}, "run_times": {"this_property": ["Our DFT code, r²SCAN single point with density of states, 2 runs (20 atoms, 6×6×6 k-mesh, 11×11×11 k-mesh for the density of states): 36 to 41 s each on 16 vCPUs (Intel Xeon).", "Of these, the runs added for the analysis of the shells (methods run: r²SCAN) used 9.6 vCPU-minutes.", "Of these, the runs added for the analysis of the Fermi level (methods run: r²SCAN) used 11 vCPU-minutes.", "A calculation may also rest on runs that weren't added for it."]}}